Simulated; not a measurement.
{"formula": "CaRuBN", "space_group": "P4/nmm", "property": "optical response and colour of a metal", "method": {"name": "r²SCAN", "program": "dft", "known_error": "In our tests on 21 metals, its reflectance near 633 nm missed the measured one by 4 percentage points in the median, but by 19 to 28 in copper, TiN and AuAl₂, and in an earlier test by 38 in VN."}, "notes": ["The spectrum is that of independent particles, without local fields or spin–orbit coupling. The free electrons' damping isn't calculated, but taken as 0.1 eV. The transitions between bands are smeared by 0.1 eV, and their lifetimes, which would smooth peaks and dips, are left out.", "These are the figures of the magnetic order that is given, and can change much with that order. The plasma energy and colour can be far off if the moments are false.", "The lowest plasmon is taken as the first energy at which ε₁ rises through zero with an ε₂ under 2, or under 5 if that zero is sharp. The strongest peak of energy loss can lie far higher. Over 8 eV ε₁ often grazes zero, so the plasmon can be many eV wide, and another zero could have counted. Its energy hasn't been tested against measurement.", "The remaining notes are on the crystal's structure and ground state.", "r²SCAN can give a metal moments that are too large, or that the real one lacks, and can choose the wrong order."], "caution": "The crystal's structure or ground state is in some doubt; see the notes after the results.", "structure": {"origin_choice": 2, "cell": {"a": 3.59, "c": 8.04}, "sites": [["Ca", "2c", 0.25, 0.25, 0.3483], ["Ru", "2a", 0.75, 0.25, 0], ["B", "2c", 0.25, 0.25, 0.819], ["N", "2c", 0.25, 0.25, 0.6483]], "relaxed_in": "r²SCAN", "starting_structure": "a calculated one from the Alexandria database"}, "values": {"unscreened_plasma_energy_of_free_electrons_eV": 5.23, "least_unscreened_plasma_energy_over_polarisations_eV": 0.91, "polarisation_of_plasmon_and_onset": "across c", "lowest_plasmon_eV": 12.49, "interband_onset_eV": null, "reflectance_percent": {"450 nm": 53, "550 nm": 48, "633 nm": 59, "650 nm": 60}, "permittivity_at_633_nm": {"ε1": -0.78, "ε2": 7.6}, "dip_in_reflectance": {"wavelength_nm": 530, "reflectance_percent": 46}, "interband_ε2": {"0.5 eV": 38, "0.75 eV": 28, "1 eV": 15, "1.25 eV": 9.9, "1.5 eV": 8.3, "2 eV": 7.2, "3 eV": 8.7, "5 eV": 5.2}, "plasmonic_quality_−ε1/ε2_at_633_nm": 0.1, "colour_CIELAB": {"L*": 77, "a*": 8, "b*": -2, "C*": 8}, "sunlight_absorbed_by_an_opaque_piece_percent": 39, "daylight_through_a_10_nm_film_percent": 39, "width_of_hyperbolic_range_eV": 1.78, "absorption_of_a_small_sphere_in_water_um2_per_um3": {"400 to 700 nm": 28, "700 to 1350 nm": 3.5}, "mean_interband_ε2_from_800_to_2500_nm": 19}, "ground_state": {"method": "r²SCAN", "program": "dft", "energy_above_hull_meV_per_atom": 102, "magnetic_order": "ferromagnetic", "kind_of_order_is_decided_in_this_method": false}, "notes_on_the_results": {"notes": ["A reflectance is a flat surface's at normal incidence, and the colour is that of its mirror reflection in daylight. They and ε are means over polarisations. The film is free-standing, and the sunlight is AM1.5G. The sphere is far smaller than the wavelength, and a value for a range is a mean over photon energy. The dip is the lowest clear local minimum from 390 to 750 nm, and its place is only rough.", "The crystal is so anisotropic that the film is calculated from the whole tensor of ε, and not from its mean. The film's value is the daylight that passes through flat grains which are much wider than the wavelength, averaged over all their orientations, for unpolarised light that falls face on. A single crystal 10 nm thick would pass 35 to 47%, depending on its orientation. A film whose grains are far smaller than its thickness would pass 39%, by Bruggeman's effective medium. We haven't tested either model of the grains against a measured film, and grains of a size between them can give a value outside both.", "The free electrons' plasma energy is 5.23 eV (6.4 across c and 0.9 along c). The plasmon is given for light polarised across c, where the crystal conducts best. That polarisation's ε₁ first rises through zero at 3.65 eV, but with an ε₂ of 2.4 that is too damped to count as a plasmon. With such a loss a zero counts only if its width is under a fifth of its energy, and this one's width is 0.87 eV. The lowest zero that is sharp, or has little loss, is the plasmon at 12.49 eV.", "Up to 8 eV, the mean ε₂ of the transitions between bands has local peaks of 41 at 0.6 eV, 11 at 2.5 eV and 7.4 at 4.1 eV. For light polarised across c, the ε₂ of the transitions between bands is already over 1 at 0.3 eV, the lowest energy that is looked at, so no onset is given. A clear window, in which it stays under 1 just above the plasmon, is looked for only where the plasmon lies under 5 eV.", "At 633 nm, by axis, ε is −8.5 + 6.6i across c and 15 + 9.4i along c. Depending on the polarisation, it reflects 69% across c and 39% along c, a contrast of 30 points.", "Between 0.5 and 5 eV, a small sphere of it in water absorbs with its most prominent peak at 3.25 eV, where its cross-section for each volume is 79 μm² per μm³ and ε is −2.7 + 3.0i for the polarisation that absorbs most. The sphere's plasmon needs ε₁ near −3.5 and a small ε₂.", "From 0.3 eV, the lowest energy that is looked at, to 2.08 eV the crystal is hyperbolic: ε₁ is negative for one polarisation and positive for another, and in both larger in size than ε₂. The loss matters least at 0.31 eV, where ε is −331 + 153i across c and 11 + 3.6i along c. Its upper end is set by the negative ε₁, and just beyond it ε is −6.3 + 6.3i across c.", "The remaining notes are on the crystal's structure and ground state.", "The magnetic order is undecided, since the lowest states are too close to rank with confidence.", "The ground state leaves out spin–orbit coupling, which is strong on Ru, and can change or remove the moments, and with them the order and any gap."]}, "run_times": {"this_property": ["r²SCAN single point with independent-particle optics (8 atoms, 800 k-points, 400-point k-mesh for the optics, 90 bands, k·p interpolation between the k-points, spin-polarised): 81 s on 4 vCPUs (AMD EPYC)."]}}